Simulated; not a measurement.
{"formula": "HfIrAl", "space_group": "Pnma", "property": "relaxed structure and formation energy", "method": {"name": "r²SCAN", "program": "dft", "known_error": "On alloys and other crystals with few anions or none in our tests, it missed measured formation enthalpies by 0.05 eV per atom and volumes by 1.5% on average. Its competing phases and elements may have used any of our builds. Put on one zero, their energies agreed within 0.13 meV per atom in nine of ten, but about one magnetic run in fifty ended in another state."}, "notes": ["A learned potential took the relaxation's first steps, and DFT finished it. No distortion of lower symmetry was looked for, except any that an order of spins or orbitals brings, so the crystal may be unstable against one.", "The values with spin–orbit coupling rest on a further run, with no atom moved. All the others leave it out.", "The hull is built from a list of measured and predicted phases of these elements, in the same method. Most of those were relaxed by a learned potential and then loosely by DFT, which in a few left the potential's cell as it was.", "In our tests the cohesive energies of 22 transition metals missed by 0.4 eV per atom on average, and a compound carries its elements' errors in proportion.", "The states at the Fermi level are averaged over about 0.1 eV.", "The formation energy is relative to hcp Hf, fcc Ir and fcc Al."], "structure": {"cell": {"a": 6.33, "b": 4.271, "c": 7.554}, "sites": [["Hf", "4c", 0.026, 0.25, 0.1777], ["Ir", "4c", 0.249, 0.25, 0.8819], ["Al", "4c", 0.1422, 0.25, 0.5587]], "relaxed_in": "r²SCAN", "before_relaxation": {"source": "a calculated one from the Open Quantum Materials Database", "space_group": "Pnma", "cell": {"a": 6.353, "b": 4.287, "c": 7.618}, "sites": [["Hf", "4c", 0.0281, 0.25, 0.1758], ["Ir", "4c", 0.2476, 0.25, 0.8802], ["Al", "4c", 0.1414, 0.25, 0.5573]]}}, "values": {"formation_energy_eV_per_atom": -1.016, "energy_above_hull_meV_per_atom": 0, "cohesive_energy_eV_per_atom": 6.71, "band_gap_eV": 0.0, "states_at_fermi_level_per_eV_per_atom": 0.44, "unenhanced_sommerfeld_coefficient_mJ_per_K2_per_mol_of_atoms": 1.04, "density_g_per_cm3": 12.93, "volume_Å3_per_atom": 17.02, "magnetic_order": "none", "formation_energy_with_spin_orbit_eV_per_atom": -1.019, "band_gap_with_spin_orbit_eV": 0.0, "states_at_fermi_level_with_spin_orbit_per_eV_per_atom": 0.44, "dimensions_of_bonding": 3, "is_polar": false, "nearest_neighbours_Å": {"Ir–Al": 2.53, "Hf–Ir": 2.64}, "neighbours": {"Hf": "5 Ir (1 at 2.64, 2 at 2.79 and 2 at 2.99 Å), 6 Al at 2.97 to 3.13 Å and 4 Hf (2 at 3.35 and 2 at 3.45 Å)", "Ir": "4 Al (2 at 2.53 and 2 at 2.61 Å) and 5 Hf (1 at 2.64, 2 at 2.79 and 2 at 2.99 Å)", "Al": "4 Ir (2 at 2.53 and 2 at 2.61 Å), 2 Al at 2.93 Å and 6 Hf at 2.97 to 3.13 Å [distorted cuboctahedron]"}, "shortest_distances_of_other_pairs_Å": {"Ir–Ir": 3.74}, "lowest_mixture_of_other_formulas": [{"formula": "Hf3Ir4Al8", "space_group": "Fm-3m", "share_of_atoms": 0.455, "formation_energy_eV_per_atom": -0.942, "structure_is_from": "Alexandria"}, {"formula": "HfIr", "space_group": "Cmcm", "share_of_atoms": 0.364, "formation_energy_eV_per_atom": -1.053, "structure_is_by_analogy": true}, {"formula": "Hf2IrAl3", "space_group": "P6_3/mmc", "share_of_atoms": 0.182, "formation_energy_eV_per_atom": -0.787, "structure_is_from": "Alexandria"}], "energy_above_that_mixture_meV_per_atom": -62}, "notes_on_the_results": {"notes": ["Learned potentials relaxed some other structures of this formula and put them higher, and DFT didn't calculate them. The nearest is in space group Amm2, and is estimated to lie about 135 meV per atom higher.", "The relaxed crystal is itself among the listed phases, one from OQMD.", "No lower state came from starting with parallel spins."]}, "run_times": {"relaxation_and_ground_state": ["The learned potential PET-MAD, first guess at the structure, which DFT may not use (12 atoms): 10 s on 4 vCPUs (AMD EPYC).", "r²SCAN single point, 5 runs (12 atoms): from 15 s (160 k-points, light settings) to 32 s (420 k-points) on 4 vCPUs (AMD EPYC), summing to 1.9 min.", "r²SCAN relaxation, 2 runs (12 atoms): 14 s (200 k-points, 6 steps) and 20 s (420 k-points, 5 steps) on 16 vCPUs (AMD EPYC).", "r²SCAN single point with band energies (12 atoms, 224 k-points, bands at 212 k-points): 12 s on 16 vCPUs (AMD EPYC).", "r²SCAN single point with density of states (12 atoms, 108 k-points, 864-point k-mesh for the density of states): 11 s on 16 vCPUs (AMD EPYC).", "r²SCAN+SOC single point with density of states (12 atoms, 108 k-points, 864-point k-mesh for the density of states): 45 s on 16 vCPUs (AMD EPYC).", "Together these used 35 vCPU-minutes."]}}